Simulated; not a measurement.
{"subject": "A step of wet etching: the Si–Si bond of Si(SiH₃)₂(OH)–SiH₃, attacked in water by HF₂⁻, with 4 further water molecules", "context": "The cluster is a free molecule that stands for one site of silicon, with no lattice to hold it. The etchant is met in buffered and dilute HF. Clusters and etchants are crossed systematically, so this needn't be a workable etch, and one step's rate isn't a film's etch rate.", "cluster_smiles": "O[Si:1]([SiH3])([SiH3])[SiH3:2]", "etchant_smiles": "[F-:3].F", "numbered_atoms": "1 is the centre, 2 leaves it, and 3 or an atom like it attacks. Protons on N, O, S and halogens are free to move, so the names are of the starting forms.", "total_charge": -1, "method": {"search": "A learned potential (OrbMol-v2), with a correction for the solvent that we fitted to DFT, searched at random for the complexes, intermediates and saddles, with protons passing directly or by way of the other molecules. It kept only paths on which the named etchant breaks the named bond, though a water may bind the centre too, and which leave the cluster's other bonds whole. So an attack by another of the molecules, on another bond or on a capping group may be faster. Most of that search ran on a quicker network that we taught to copy the potential, which then refined the lowest. All structures are closed shells, so no path by way of radicals, or of the solid's own electrons and holes, was searched.", "structures_and_vibrations": "B3LYP-D4 in PySCF, in a C-PCM continuum of water with SMD's radii (but at least 2 Å for metals), then converged the lowest candidates, followed each saddle downhill to both its ends by relaxations in short steps, and gave the vibrations, by differences of its forces. Its basis is def2-SVP on H to F, and def2-TZVP on heavier atoms without the main groups' f functions, with diffuse functions on N, chalcogens and halogens. Every structure, vibration and energy here is from DFT or beyond. ", "energies": "Final energies are single points by PySCF, in the def2-TZVPD basis with density fitting, in SMD's continuum of water at 25 °C, with SMD18's radii for Br and I and at least 2 Å for each metal. Elements past Kr have def2's scalar-relativistic core potentials, and there is no other relativity, no spin–orbit coupling and no counterpoise correction. The second continuum is C-PCM, with 1.2 times the van der Waals radii (1.32 Å for H, and at least 2.4 Å for metals) and no surface tensions. The values in a vacuum are on the same structures. There most ions with two or more negative charges don't bind their last electrons, which only the basis holds in. CCSD(T) is a composite estimate of its basis limit in a vacuum, with ωB97M-V's solvation energy added: Hartree–Fock in quadruple zeta, MP2's correlation extrapolated from triple and quadruple zeta (both by PySCF), and Psi4's DLPNO-CCSD(T) less its local MP2 in triple zeta, with its normal cut-offs, but for a tight one on pairs and looser ones on triples. The bases are jun-cc-pV(n+d)Z for H, B to F and Al to Cl, cc-pwCVnZ for the d block, and aug-cc-pwCVnZ less its highest diffuse shell for the heavier p block, with core potentials from Cu on. The d block's outer cores and the heavier p block's d shells are correlated, and other cores are frozen. On 14 small reactions of ours, the local approximation was 0.014 eV (0.6% of their mean size) from canonical CCSD(T) on average, and at most 0.04 eV (3%), and bound every complex a little too weakly.", "charges_and_bond_orders": "Charges, Wiberg's bond orders (both in intrinsic atomic orbitals) and frontier levels are ωB97M-V's in SMD. Atoms are numbered by their lines in that point's own structure, and angles are in degrees.", "free_energies": "A free energy adds to each method's energy the zero-point and thermal terms of a rigid rotor and harmonic oscillator, with Grimme's free-rotor entropy for soft modes, at 1 mol/L. Each state is the lowest arrangement that was found for it, with no symmetry number or entropy of conformers, so values are for one bond. Changes of conformer and of hydrogen bonds, the moves of protons away from an intermediate's centre or within the reactants' and products' complexes, and a metal's uptake of water are all taken to be fast.", "barriers_and_rates": "The barrier is the largest rise in free energy along the path, from the separate reactants, their complex, or any intermediate that is reached before that rise's top. B3LYP-D4, with estimated thermal terms, judges which minima off the path are so reached. But where such a minimum seemed deep enough to raise the barrier, and its way in lay within about 30 kJ/mol of that top, ωB97M-V at 25 °C settles it for all methods. Every method's barrier is along the path that is lowest by ωB97M-V, which needn't be its own lowest. Rates are Eyring's, with no tunnelling or recrossing. The continuum is that of pure water at 25 °C at every temperature, which is a rough stand-in for a hot or concentrated bath, and its own entropy is counted in the energy. Bringing molecules together costs a gas's entropy here, so a barrier from the separate reactants probably grows too fast with temperature, by roughly 15 kJ/mol in 100 K, and these rates give no reliable activation energy."}, "known_errors": "These calculations missed their check against measurements, in every method. On 31 measured rates of molecules in water, ωB97M-V's barriers are 13 kJ/mol (17%) off on average, which is over a hundredfold in rate. It orders 49 of 53 clearly different pairs of molecules' rates rightly, but its differences are about as far off as the measured ones are large. Against 19 etch rates of Si, Ge and their compounds, each taken as one site's barrier, it's 27 kJ/mol (30%) off, and orders only 16 of 21 clear pairs rightly, so it doesn't predict selectivities. Its 22 activation energies are 30 kJ/mol (51%) too low on average. No molecule tested an oxidation, fluoride's attack on Si, or any bond of Si or Ge but Si–O, and nothing tested HfO₂, ZrO₂, a low-k film or any III–V compound but AlN. For Si–Si and Si–H bonds, ωB97M-V's barriers are 4 kJ/mol (5%) off on average against five etch rates of silicon, in baths with no oxidant. In our own tests, three new searches in place of the one, with an earlier and less thorough way of following them up, moved 102 barriers by 4 kJ/mol (6%) on average, 13 of them by over 10, and by at most 26. Converging and vibrating the structures again in a triple-zeta basis on every atom moved 21 smaller cases' barriers by 1.2 kJ/mol (1.4%) on average, and by at most 4. The forces leave out the grid's response. Adding it, on a finer grid, moved 34 structures' free energies by 0.3 kJ/mol on average (0.4% of a typical barrier), and by at most 3.", "separate_reactants": {"about": "The zero of every level is the cluster alone at 1 mol/L, and the etchant together with its waters at 1 mol/L, each in the continuum. The etchant's waters are arranged as in a further search, for forms with fewer hydrogen bonds, whose softer vibrations lower the free energy. ", "cluster": {"centre": "Si2", "centre's_charge": 0.52, "centre's_neighbours": [{"atoms": "Si2–Si5", "group": "SiH₃, which leaves", "length_ang": 2.355, "bond_order": 0.95, "charge": 0.36}, {"atoms": "Si2–O1", "group": "OH", "length_ang": 1.682, "bond_order": 0.74, "charge": -0.9, "hydrogen_bonds_accepted": 0, "angle_from_the_leaving_atom": 111}, {"atoms": "Si2–Si3", "group": "SiH₃", "length_ang": 2.348, "bond_order": 0.97, "charge": 0.39, "angle_from_the_leaving_atom": 110}, {"atoms": "Si2–Si4", "group": "SiH₃", "length_ang": 2.355, "bond_order": 0.95, "charge": 0.36, "angle_from_the_leaving_atom": 109}], "highest_filled_eV": -9.275, "lowest_empty_eV": 0.667}, "etchant_with_its_waters": {"molecules": "HF₂⁻ + 4 H₂O", "highest_filled_eV": -11.241, "imaginary_modes_counted_as_real_per_cm": ["29i", "7i"]}}, "mechanism": "associative: the centre takes a new group, and the bond breaks afterwards", "lowest_path_found": [{"point": "the reactants' complex", "molecules": "Si₄H₁₀O + HF₂⁻ + 4 H₂O", "free_energy_at_25_C_kJ_per_mol": {"ωB97M-V": 29.3, "PBE0-D3(BJ)": 22.5, "r²SCAN-D4": 18.1, "LC-ωPBE-D3(BJ)": 32.1, "ωB97M-V in C-PCM": 23.3}, "energy_without_thermal_terms_by_ωB97M-V_kJ_per_mol": -48.5, "centre": "Si2", "centre's_charge": 0.51, "centre's_neighbours": [{"atoms": "Si2–Si5", "group": "SiH₃, which leaves", "length_ang": 2.354, "bond_order": 0.96, "charge": 0.36}, {"atoms": "Si2–O1", "group": "OH", "length_ang": 1.671, "bond_order": 0.75, "charge": -0.9, "hydrogen_bonds_accepted": 1, "angle_from_the_leaving_atom": 111}, {"atoms": "Si2–Si3", "group": "SiH₃", "length_ang": 2.348, "bond_order": 0.97, "charge": 0.38, "angle_from_the_leaving_atom": 110}, {"atoms": "Si2–Si4", "group": "SiH₃", "length_ang": 2.355, "bond_order": 0.95, "charge": 0.34, "angle_from_the_leaving_atom": 108}]}, {"point": "saddle 1", "what": "Between the two ends of its descents, Si2–F6 forms, H22 moves from O11 to F7 and H30 moves from F6 to O11.", "unstable_mode_per_cm": "121i", "that_mode_mostly_changes": ["Si2–F6"], "free_energy_at_25_C_kJ_per_mol": {"ωB97M-V": 62.7, "PBE0-D3(BJ)": 61.9, "r²SCAN-D4": 52.5, "LC-ωPBE-D3(BJ)": 67.9, "ωB97M-V in C-PCM": 54.6}, "energy_without_thermal_terms_by_ωB97M-V_kJ_per_mol": -11.5, "centre": "Si2", "centre's_charge": 0.64, "centre's_neighbours": [{"atoms": "Si2–Si5", "group": "SiH₃, which leaves", "length_ang": 2.345, "bond_order": 0.94, "charge": 0.37}, {"atoms": "Si2–O1", "group": "OH", "length_ang": 1.686, "bond_order": 0.71, "charge": -0.88, "hydrogen_bonds_accepted": 1, "angle_from_the_leaving_atom": 119}, {"atoms": "Si2–Si3", "group": "SiH₃", "length_ang": 2.398, "bond_order": 0.88, "charge": 0.25, "angle_from_the_leaving_atom": 101}, {"atoms": "Si2–Si4", "group": "SiH₃", "length_ang": 2.347, "bond_order": 0.94, "charge": 0.33, "angle_from_the_leaving_atom": 115}, {"atoms": "Si2–F6", "group": "F", "length_ang": 2.179, "bond_order": 0.18, "charge": -0.68, "hydrogen_bonds_accepted": 1, "angle_from_the_leaving_atom": 78}], "other_changing_bonds": [{"atoms": "F6–H30", "length_ang": 1.442, "bond_order": 0.19}, {"atoms": "F7–H22", "length_ang": 1.216, "bond_order": 0.34}, {"atoms": "O11–H22", "length_ang": 1.139, "bond_order": 0.49}, {"atoms": "O11–H30", "length_ang": 1.031, "bond_order": 0.64}]}, {"point": "intermediate 1", "what": "an adduct", "molecules": "Si₄H₁₀OF⁻ + HF + 4 H₂O", "free_energy_at_25_C_kJ_per_mol": {"ωB97M-V": 47.8, "PBE0-D3(BJ)": 52.7, "r²SCAN-D4": 48.6, "LC-ωPBE-D3(BJ)": 52.2, "ωB97M-V in C-PCM": 38.0}, "energy_without_thermal_terms_by_ωB97M-V_kJ_per_mol": -24.5, "centre": "Si2", "centre's_charge": 0.58, "centre's_neighbours": [{"atoms": "Si2–Si5", "group": "SiH₃, which leaves", "length_ang": 2.35, "bond_order": 0.95, "charge": 0.36}, {"atoms": "Si2–O1", "group": "OH", "length_ang": 1.882, "bond_order": 0.45, "charge": -0.82, "hydrogen_bonds_accepted": 2, "angle_from_the_leaving_atom": 95}, {"atoms": "Si2–Si3", "group": "SiH₃", "length_ang": 2.351, "bond_order": 0.95, "charge": 0.36, "angle_from_the_leaving_atom": 119}, {"atoms": "Si2–Si4", "group": "SiH₃", "length_ang": 2.348, "bond_order": 0.95, "charge": 0.36, "angle_from_the_leaving_atom": 119}, {"atoms": "Si2–F6", "group": "F", "length_ang": 1.851, "bond_order": 0.35, "charge": -0.69, "hydrogen_bonds_accepted": 0, "angle_from_the_leaving_atom": 86}]}, {"point": "held point 1", "what": "No lower saddle was found for this part, in which Si2–Si5 breaks. In its place this is the structure relaxed with Si2–Si5 held apart, from which DFT falls to the bonded side when it's let go.", "force_left_on_that_bond_eV_per_ang": 0.07, "free_energy_at_25_C_kJ_per_mol": {"ωB97M-V": 78.2, "PBE0-D3(BJ)": 82.7, "r²SCAN-D4": 76.1, "LC-ωPBE-D3(BJ)": 100.5, "ωB97M-V in C-PCM": 72.2}, "energy_without_thermal_terms_by_ωB97M-V_kJ_per_mol": 1.4, "centre": "Si2", "centre's_charge": 1.09, "centre's_neighbours": [{"atoms": "Si2–Si5", "group": "SiH₃, which leaves", "length_ang": 3.818, "bond_order": 0.06, "charge": -0.29}, {"atoms": "Si2–O1", "group": "OH", "length_ang": 1.648, "bond_order": 0.79, "charge": -0.89, "hydrogen_bonds_accepted": 1, "angle_from_the_leaving_atom": 85}, {"atoms": "Si2–Si3", "group": "SiH₃", "length_ang": 2.356, "bond_order": 0.95, "charge": 0.34, "angle_from_the_leaving_atom": 72}, {"atoms": "Si2–Si4", "group": "SiH₃", "length_ang": 2.36, "bond_order": 0.93, "charge": 0.32, "angle_from_the_leaving_atom": 72}, {"atoms": "Si2–F6", "group": "F", "length_ang": 1.655, "bond_order": 0.57, "charge": -0.6, "hydrogen_bonds_accepted": 0, "angle_from_the_leaving_atom": 169}]}, {"point": "intermediate 2", "what": "an intermediate with the bond broken and a new group on the centre", "molecules": "Si₃H₇OF + SiH₃⁻ + HF + 4 H₂O", "free_energy_at_25_C_kJ_per_mol": {"ωB97M-V": 74.4, "PBE0-D3(BJ)": 76.8, "r²SCAN-D4": 72.5, "LC-ωPBE-D3(BJ)": 94.5, "ωB97M-V in C-PCM": 66.9}, "energy_without_thermal_terms_by_ωB97M-V_kJ_per_mol": 4.5, "centre": "Si2", "centre's_charge": 1.1, "centre's_neighbours": [{"atoms": "Si2–Si5", "group": "SiH₃, which leaves", "length_ang": 3.984, "bond_order": 0, "charge": -0.23}, {"atoms": "Si2–O1", "group": "OH", "length_ang": 1.644, "bond_order": 0.8, "charge": -0.89, "hydrogen_bonds_accepted": 1, "angle_from_the_leaving_atom": 75}, {"atoms": "Si2–Si3", "group": "SiH₃", "length_ang": 2.356, "bond_order": 0.94, "charge": 0.34, "angle_from_the_leaving_atom": 73}, {"atoms": "Si2–Si4", "group": "SiH₃", "length_ang": 2.361, "bond_order": 0.93, "charge": 0.33, "angle_from_the_leaving_atom": 76}, {"atoms": "Si2–F6", "group": "F", "length_ang": 1.653, "bond_order": 0.57, "charge": -0.6, "hydrogen_bonds_accepted": 0, "angle_from_the_leaving_atom": 178}]}, {"point": "saddle 2", "what": "Between the two ends of its descents, H22 moves from F7 to O11 and H30 moves from O11 to Si5.", "unstable_mode_per_cm": "655i", "that_mode_mostly_changes": ["Si5–H30", "O11–H30"], "free_energy_at_25_C_kJ_per_mol": {"ωB97M-V": 80.7, "PBE0-D3(BJ)": 79.1, "r²SCAN-D4": 70.7, "LC-ωPBE-D3(BJ)": 94.4, "ωB97M-V in C-PCM": 74.3}, "energy_without_thermal_terms_by_ωB97M-V_kJ_per_mol": 15.2, "centre": "Si2", "centre's_charge": 1.1, "centre's_neighbours": [{"atoms": "Si2–Si5", "group": "SiH₃, which leaves", "length_ang": 3.999, "bond_order": 0, "charge": -0.08}, {"atoms": "Si2–O1", "group": "OH", "length_ang": 1.643, "bond_order": 0.8, "charge": -0.89, "hydrogen_bonds_accepted": 1, "angle_from_the_leaving_atom": 75}, {"atoms": "Si2–Si3", "group": "SiH₃", "length_ang": 2.362, "bond_order": 0.93, "charge": 0.33, "angle_from_the_leaving_atom": 75}, {"atoms": "Si2–Si4", "group": "SiH₃", "length_ang": 2.358, "bond_order": 0.94, "charge": 0.34, "angle_from_the_leaving_atom": 74}, {"atoms": "Si2–F6", "group": "F", "length_ang": 1.651, "bond_order": 0.58, "charge": -0.6, "hydrogen_bonds_accepted": 0, "angle_from_the_leaving_atom": 178}], "other_changing_bonds": [{"atoms": "Si5–H30", "length_ang": 1.965, "bond_order": 0.42}, {"atoms": "F7–H22", "length_ang": 1.327, "bond_order": 0.26}, {"atoms": "O11–H22", "length_ang": 1.077, "bond_order": 0.57}, {"atoms": "O11–H30", "length_ang": 1.141, "bond_order": 0.5}]}, {"point": "the products' complex", "molecules": "Si₃H₇OF₂⁻ + SiH₄ + 4 H₂O", "free_energy_at_25_C_kJ_per_mol": {"ωB97M-V": -84.4, "PBE0-D3(BJ)": -49.4, "r²SCAN-D4": -70.8, "LC-ωPBE-D3(BJ)": -61.0, "ωB97M-V in C-PCM": -87.4}, "energy_without_thermal_terms_by_ωB97M-V_kJ_per_mol": -157.1, "centre": "Si2", "centre's_charge": 1.16, "centre's_neighbours": [{"atoms": "Si2–Si5", "group": "SiH₄, which leaves", "length_ang": 4.202, "bond_order": 0, "charge": 0.58}, {"atoms": "Si2–O1", "group": "OH", "length_ang": 1.695, "bond_order": 0.68, "charge": -0.85, "hydrogen_bonds_accepted": 1}, {"atoms": "Si2–Si3", "group": "SiH₃", "length_ang": 2.358, "bond_order": 0.91, "charge": 0.29}, {"atoms": "Si2–Si4", "group": "SiH₃", "length_ang": 2.353, "bond_order": 0.92, "charge": 0.31}, {"atoms": "Si2–F6", "group": "F", "length_ang": 1.801, "bond_order": 0.41, "charge": -0.65, "hydrogen_bonds_accepted": 1}, {"atoms": "Si2–F7", "group": "F", "length_ang": 1.776, "bond_order": 0.42, "charge": -0.63, "hydrogen_bonds_accepted": 1}]}], "barrier": {"at_25_C_kJ_per_mol": {"ωB97M-V": 80.7, "PBE0-D3(BJ)": 82.7, "r²SCAN-D4": 76.1, "LC-ωPBE-D3(BJ)": 100.5, "ωB97M-V in C-PCM": 74.3}, "range_over_the_methods_kJ_per_mol": 26.2, "that_range_as_percent_of_ωB97M-V's_barrier": 32, "by_ωB97M-V_it_runs": "from the separate reactants to saddle 2", "its_parts_by_ωB97M-V_kJ_per_mol": {"energy_in_a_vacuum": -29.4, "the_continuum": 44.6, "zero_point_energy": -0.7, "thermal_enthalpy": -7.2, "minus_T_times_entropy": 73.5}, "the_same_rise_by_the_structures'_B3LYP-D4_kJ_per_mol": 87.4}, "rates": [{"celsius": 25, "barrier_by_ωB97M-V_kJ_per_mol": 80.7, "log10_of_the_rate_per_second_with_1_mol_per_L_of_etchant": {"ωB97M-V": -1.3, "PBE0-D3(BJ)": -1.7, "r²SCAN-D4": -0.5, "LC-ωPBE-D3(BJ)": -4.8, "ωB97M-V in C-PCM": -0.2}, "log10_of_the_dilute_rate_constant_from_the_separate_reactants_by_ωB97M-V_L_per_mol_s": -1.3}, {"celsius": 80, "barrier_by_ωB97M-V_kJ_per_mol": 93.9, "log10_of_the_rate_per_second_with_1_mol_per_L_of_etchant": {"ωB97M-V": -1.0, "PBE0-D3(BJ)": -1.3, "r²SCAN-D4": -0.3, "LC-ωPBE-D3(BJ)": -4.0, "ωB97M-V in C-PCM": -0.1}}], "another_path": {"mechanism": "associative: the centre takes a new group, and the bond breaks afterwards", "points": ["the reactants' complex", "saddle 1", "intermediate 1", {"point": "saddle 3", "what": "Between the two ends of its descents, Si2–Si5 breaks, H27 moves from F7 to O10 and H28 moves from O10 to Si5.", "unstable_mode_per_cm": "165i", "that_mode_mostly_changes": ["Si5–H28", "Si2–Si5"], "free_energy_at_25_C_kJ_per_mol": {"ωB97M-V": 84.5, "PBE0-D3(BJ)": 84.5, "r²SCAN-D4": 76.8, "LC-ωPBE-D3(BJ)": 103.0, "ωB97M-V in C-PCM": 83.4}, "energy_without_thermal_terms_by_ωB97M-V_kJ_per_mol": 5.8, "centre": "Si2", "centre's_charge": 1.05, "centre's_neighbours": [{"atoms": "Si2–Si5", "group": "SiH₃, which leaves", "length_ang": 3.382, "bond_order": 0.16, "charge": -0.25}, {"atoms": "Si2–O1", "group": "OH", "length_ang": 1.658, "bond_order": 0.77, "charge": -0.89, "hydrogen_bonds_accepted": 1, "angle_from_the_leaving_atom": 88}, {"atoms": "Si2–Si3", "group": "SiH₃", "length_ang": 2.345, "bond_order": 0.95, "charge": 0.33, "angle_from_the_leaving_atom": 72}, {"atoms": "Si2–Si4", "group": "SiH₃", "length_ang": 2.345, "bond_order": 0.94, "charge": 0.32, "angle_from_the_leaving_atom": 73}, {"atoms": "Si2–F6", "group": "F", "length_ang": 1.674, "bond_order": 0.53, "charge": -0.62, "hydrogen_bonds_accepted": 0, "angle_from_the_leaving_atom": 170}], "other_changing_bonds": [{"atoms": "Si5–H28", "length_ang": 2.478, "bond_order": 0.06}, {"atoms": "F7–H27", "length_ang": 1.312, "bond_order": 0.27}, {"atoms": "O10–H27", "length_ang": 1.084, "bond_order": 0.56}]}, "the products' complex"], "barrier_at_25_C_kJ_per_mol": {"ωB97M-V": 84.5, "PBE0-D3(BJ)": 84.5, "r²SCAN-D4": 76.8, "LC-ωPBE-D3(BJ)": 103.0, "ωB97M-V in C-PCM": 83.4}}, "net_reaction": {"about": "That bond's reaction with the neutral reagent, between separate molecules in the continuum with no explicit water, each at 1 mol/L but for water, which is pure. Against eight measured equilibria, ωB97M-V's net reactions are 28 kJ/mol (109%) too favourable for the four in which HF replaces a borate's OH, and 6 (47%) off on average for the rest. Against the NBS tables (Wagman et al., J. Phys. Chem. Ref. Data 11, Suppl. 2, 1982), ωB97M-V in SMD hydrates a lone HF 14 kJ/mol (43%) too weakly, and a water 4 kJ/mol (16%) too strongly, which by itself makes the side with HF too high.", "smiles": "F + O[Si]([SiH3])([SiH3])[SiH3] >> O[Si](F)([SiH3])[SiH3] + [SiH4]", "free_energy_at_25_C_kJ_per_mol": {"ωB97M-V": -133.3, "PBE0-D3(BJ)": -108.3, "r²SCAN-D4": -126.1, "LC-ωPBE-D3(BJ)": -116.9, "CCSD(T)": -126.3, "ωB97M-V in C-PCM": -134.7}, "energy_without_thermal_terms_by_ωB97M-V_kJ_per_mol": -126.2}, "other_saddles_or_held_points": {"about": "These are the structures' own B3LYP-D4 energies, with no thermal terms, above the reactants' complex. None is on the paths above.", "list": [{"between": ["the reactants' complex", "an adduct"], "is_a_saddle": false, "energy_kJ_per_mol": 60.9, "changing_bonds_ang": ["Si–F 3.68"]}]}, "starts_in_the_search": 8865, "series": ["Si–SiH₃, with OH or SiH₃ on the centre, in which what changes is the number of SiH₃ groups on the centre", "Si(OH)–SiH₃, with SiH₃ or GeH₃ on the centre, in which what changes is the number of GeH₃ groups on the centre", "M(OH) with three M′H₃ groups, one of which leaves, in which what changes is the elements M and M′", "Si(SiH₃)(OH)R–SiH₃, in which what changes is the group R on the centre", "Si(SiH₃)₂(OH)–SiH₃ with each etchant"], "structures_ang": {"the separate cluster": ["O 1.769 0.957 -0.796", "Si 0.400 0.199 -0.180", "Si 0.738 -2.098 -0.523", "Si 0.139 0.630 2.121", "Si -1.545 0.896 -1.312", "H 1.812 1.925 -0.749", "H 1.955 -2.570 0.191", "H -0.440 -2.839 0.001", "H 0.890 -2.403 -1.970", "H 1.317 0.153 2.893", "H -0.026 2.088 2.373", "H -1.073 -0.075 2.619", "H -1.761 2.358 -1.143", "H -2.724 0.178 -0.758", "H -1.449 0.602 -2.767"], "the reactants' complex": ["O 0.243 0.008 1.465", "Si 0.999 -1.333 0.816", "Si 2.984 -1.682 2.020", "Si 1.539 -1.013 -1.454", "Si -0.373 -3.238 0.987", "F -2.278 1.983 -2.117", "F -2.734 -0.211 -1.587", "O -2.126 2.950 0.439", "O 0.314 2.590 -2.234", "O -2.362 0.259 1.098", "O 0.679 2.618 0.518", "H -0.753 0.074 1.340", "H 3.865 -0.484 1.951", "H 3.716 -2.839 1.437", "H 2.701 -1.972 3.452", "H 0.322 -0.764 -2.272", "H 2.210 -2.236 -1.974", "H 2.464 0.138 -1.635", "H 0.361 -4.422 0.463", "H -1.622 -3.073 0.195", "H -0.751 -3.504 2.402", "H -2.523 0.804 -1.854", "H -2.245 2.710 -0.507", "H -1.148 2.949 0.554", "H 0.775 1.952 -2.798", "H -0.638 2.325 -2.265", "H -2.534 -0.066 0.189", "H -2.380 1.241 0.989", "H 0.665 2.544 -0.464", "H 0.629 1.693 0.846"], "saddle 1": ["O 0.891 0.549 -0.728", "Si -0.621 -0.014 -1.218", "Si 0.208 -1.150 -3.161", "Si -1.587 -1.876 -0.166", "Si -2.141 1.481 -2.194", "F -1.326 1.125 0.501", "F 0.897 2.295 3.368", "O 2.465 -1.336 0.429", "O 1.439 2.727 0.822", "O 0.943 -1.622 2.659", "O -0.567 0.548 2.782", "H 0.938 1.310 -0.095", "H 1.233 -2.204 -2.885", "H 0.851 -0.218 -4.141", "H -0.880 -1.838 -3.923", "H -2.596 -2.444 -1.109", "H -2.276 -1.643 1.132", "H -0.574 -2.948 0.057", "H -1.661 2.882 -2.028", "H -2.311 1.261 -3.662", "H -3.500 1.392 -1.593", "H 0.139 1.384 3.093", "H 3.335 -0.952 0.618", "H 1.961 -0.624 -0.039", "H 1.295 2.609 1.796", "H 2.395 2.847 0.720", "H 0.454 -2.453 2.563", "H 1.521 -1.562 1.854", "H -0.028 -0.298 2.719", "H -0.896 0.770 1.830"], "intermediate 1": ["O 0.752 -0.533 -0.409", "Si -0.062 0.662 -1.615", "Si 1.886 1.919 -2.004", "Si -0.653 -1.068 -3.088", "Si -1.643 1.448 -0.064", "F -0.878 1.793 -2.831", "F 2.529 -1.900 -1.235", "O 0.241 0.233 3.937", "O -0.881 -2.395 0.702", "O 1.746 0.825 1.743", "O -1.674 -1.546 3.159", "H 1.753 -1.300 -0.874", "H 3.074 1.498 -1.206", "H 1.656 3.363 -1.708", "H 2.285 1.847 -3.441", "H 0.003 -0.874 -4.414", "H -2.123 -1.051 -3.342", "H -0.310 -2.445 -2.631", "H -1.506 0.915 1.319", "H -3.025 1.114 -0.520", "H -1.587 2.936 0.036", "H -1.428 -1.843 2.244", "H -1.615 -2.535 0.084", "H 0.763 -0.205 4.626", "H -0.302 -1.713 0.270", "H 1.109 -0.066 0.390", "H 1.653 1.778 1.595", "H 1.201 0.634 2.549", "H -2.510 -1.067 3.050", "H -0.455 -0.425 3.679"], "held point 1": ["O -0.469 -0.074 1.470", "Si -1.673 0.908 0.918", "Si -0.936 3.145 0.976", "Si -2.790 0.133 -1.010", "Si 0.622 1.495 -2.076", "F -2.844 0.868 2.087", "F 1.979 -3.424 1.668", "O 2.781 -1.850 0.089", "O -0.504 -2.673 0.907", "O 0.648 -1.838 -1.543", "O 2.209 0.583 1.093", "H -0.517 -1.057 1.292", "H 0.499 3.294 0.640", "H -1.751 3.960 0.039", "H -1.154 3.668 2.354", "H -2.867 1.199 -2.040", "H -2.183 -1.090 -1.584", "H -4.192 -0.207 -0.619", "H 1.911 2.001 -1.413", "H -0.055 2.853 -2.196", "H 1.173 1.439 -3.500", "H 2.377 -2.708 0.964", "H 2.677 -0.944 0.497", "H -1.251 -3.217 1.199", "H 2.070 -1.864 -0.614", "H 0.308 -3.083 1.284", "H 0.059 -2.153 -0.825", "H 0.446 -0.867 -1.627", "H 2.164 1.119 0.279", "H 1.264 0.384 1.291"], "intermediate 2": ["O 0.242 1.482 0.558", "Si -0.459 2.040 -0.820", "Si -2.784 1.672 -0.724", "Si 0.699 1.372 -2.766", "Si -0.996 -1.906 -0.938", "F -0.290 3.684 -0.783", "F 1.409 -2.711 2.666", "O 2.716 0.640 0.575", "O 2.461 -2.036 0.249", "O -0.993 0.641 2.839", "O -0.824 -2.002 2.340", "H -0.535 1.001 2.040", "H -3.477 2.926 -0.314", "H -3.128 0.609 0.252", "H -3.288 1.288 -2.067", "H 1.500 2.521 -3.280", "H -0.259 0.973 -3.827", "H 1.629 0.250 -2.491", "H -1.064 -0.474 -1.473", "H -1.883 -2.533 -2.008", "H 0.339 -2.249 -1.612", "H 0.381 -2.381 2.534", "H 3.229 0.991 -0.169", "H 1.205 1.181 0.553", "H 2.661 -0.341 0.417", "H 1.719 -2.171 -0.370", "H -0.455 0.930 3.591", "H 2.112 -2.330 1.121", "H -0.895 -1.035 2.577", "H -0.971 -2.031 1.331"], "saddle 2": ["O 0.406 1.472 0.625", "Si -0.337 2.093 -0.702", "Si 0.680 1.384 -2.713", "Si -2.669 1.839 -0.472", "Si -1.068 -1.835 -0.882", "F -0.082 3.723 -0.662", "F 1.493 -2.817 2.442", "O 2.827 0.518 0.492", "O 2.468 -2.125 0.146", "O -0.741 0.554 2.924", "O -0.761 -2.022 2.201", "H -0.347 0.949 2.108", "H -0.353 1.116 -3.746", "H 1.499 0.165 -2.507", "H 1.571 2.466 -3.219", "H -3.279 1.553 -1.796", "H -3.262 3.102 0.049", "H -3.002 0.740 0.468", "H -1.176 -0.432 -1.456", "H -2.155 -2.509 -1.696", "H 0.147 -2.300 -1.674", "H 0.247 -2.376 2.336", "H 3.322 0.862 -0.268", "H 1.354 1.126 0.564", "H 2.725 -0.460 0.321", "H 1.729 -2.245 -0.475", "H -1.637 0.922 2.975", "H 2.106 -2.422 1.031", "H -0.785 -1.069 2.511", "H -0.922 -1.972 1.073"], "the products' complex": ["O -0.336 -0.106 0.917", "Si -0.117 -1.093 -0.444", "Si 1.792 -0.820 -1.800", "Si -1.749 -2.721 -0.921", "Si -3.400 0.776 1.396", "F 0.715 -2.320 0.579", "F -0.924 0.143 -1.430", "O 3.303 1.262 1.041", "O -0.194 2.741 -1.760", "O 2.854 -1.310 2.066", "O 0.815 2.379 0.840", "H 2.990 -0.417 1.673", "H 3.009 -1.540 -1.331", "H 2.161 0.616 -1.957", "H 1.500 -1.325 -3.175", "H -2.322 -3.290 0.333", "H -1.134 -3.865 -1.657", "H -2.891 -2.242 -1.750", "H -4.806 1.178 1.668", "H -2.748 1.850 0.612", "H -2.709 0.588 2.693", "H 0.552 2.672 -0.060", "H 2.433 1.717 0.906", "H 3.709 1.233 0.162", "H -0.516 1.816 -1.694", "H -0.996 3.285 -1.759", "H 2.126 -1.703 1.547", "H -0.047 -0.523 1.741", "H 0.349 1.513 0.930", "H -3.418 -0.492 0.632"], "saddle 3": ["O -0.538 -0.119 1.380", "Si -1.735 0.869 0.796", "Si -1.127 3.127 0.968", "Si -2.846 0.164 -1.144", "Si 0.295 1.590 -1.811", "F -2.917 0.717 1.971", "F -0.604 -2.576 0.560", "O 1.672 -3.543 1.610", "O 2.819 -1.729 -0.129", "O 0.609 -1.804 -1.350", "O 2.124 0.605 1.109", "H -0.581 -1.085 1.133", "H -1.637 3.878 -0.208", "H -1.747 3.736 2.184", "H 0.339 3.331 1.075", "H -3.028 1.315 -2.066", "H -2.160 -0.941 -1.859", "H -4.218 -0.336 -0.808", "H 1.596 2.182 -1.272", "H -0.191 2.794 -2.595", "H 0.916 0.825 -2.978", "H 1.735 -3.310 2.548", "H 0.777 -3.235 1.327", "H 2.577 -2.406 0.551", "H 1.573 -1.757 -0.938", "H 2.691 -0.863 0.339", "H 0.007 -2.179 -0.530", "H 0.329 -0.868 -1.500", "H 2.088 1.254 0.385", "H 1.178 0.364 1.255"]}, "run_times": ["search by a learned potential (OrbMol-v2) plus a model of solvation (30 atoms): 825 s on 32 vCPUs (AMD EPYC).", "convergence of saddles, with the descents to their ends, by B3LYP-D4 in C-PCM water, in PySCF, 6 runs (30 atoms): 388 to 1,076 s each on 16 vCPUs (AMD EPYC).", "relaxation of the lowest candidates by B3LYP-D4 in C-PCM water, in PySCF, 5 runs (30 atoms): 66 to 763 s each on 16 vCPUs (AMD EPYC, Intel Xeon).", "vibrations by B3LYP-D4 in C-PCM water, in PySCF, 8 runs (30 atoms): 523 to 964 s each on 32 vCPUs (AMD EPYC, Intel Xeon).", "def2-TZVPD single points in PySCF, in four functionals in SMD water, and in ωB97M-V also in C-PCM and a vacuum, 9 runs (30 atoms): 537 to 940 s each on 8 vCPUs (AMD EPYC, Intel Xeon).", "search by a learned potential (OrbMol-v2) plus a model of solvation, 3 runs (12 to 15 atoms): 21 to 422 s each on 16 vCPUs (AMD EPYC, Intel Xeon).", "relaxation of the lowest candidates by B3LYP-D4 in C-PCM water, in PySCF, 5 runs (2 to 15 atoms): 12 to 178 s each on 4 vCPUs (AMD EPYC, Intel Xeon).", "vibrations by B3LYP-D4 in C-PCM water, in PySCF (15 atoms): 125 s on 16 vCPUs (AMD EPYC).", "vibrations by B3LYP-D4 in C-PCM water, in PySCF, 4 runs (2 to 15 atoms): 7 to 337 s each on 4 vCPUs (AMD EPYC).", "search by a learned potential (OrbMol-v2) plus a model of solvation, 2 runs (2 to 5 atoms): 11 to 16 s each on 4 vCPUs (AMD EPYC).", "def2-TZVPD single points in PySCF, in four functionals in SMD water, and in ωB97M-V also in C-PCM and a vacuum, 5 runs (2 to 15 atoms): 11 to 156 s each on 4 vCPUs (AMD EPYC)."]}